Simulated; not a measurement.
{"formula": "Cs3TlF6", "space_group": "I4/mmm", "property": "elastic stiffness", "method": {"name": "r²SCAN, from the stresses under small strains with the atoms relaxed, at 0 K", "program": "dft", "known_error": "In our tests of r²SCAN on semiconductors and insulators without moments, the bulk modulus was typically 6% from the measured one (167 crystals), and the shear modulus 4%, mostly too high (57)."}, "notes": ["The values leave out spin–orbit coupling.", "The remaining notes are on the crystal's structure and ground state.", "A real form can lie above another if it is made at high pressure or temperature. DFT can also misrank two forms, as r²SCAN puts rutile above anatase, and hcp Co above bcc.", "The gap of a halide in r²SCAN is typically 25 to 35% too narrow, by our tests."], "caution": "Some of these results are doubtful; see the notes after them.", "structure": {"cell": {"a": 6.884, "c": 10.311}, "sites": [["Cs", "2a", 0, 0, 0], ["Cs", "4d", 0, 0.5, 0.25], ["Tl", "2b", 0, 0, 0.5], ["F", "4e", 0, 0, 0.2795], ["F", "8j", 0.1905, 0.5, 0]], "relaxed_in": "r²SCAN", "starting_structure": "a calculated one from the Materials Project"}, "values": {"bulk_modulus_GPa": null, "shear_modulus_GPa": null, "young_modulus_GPa": null, "poisson_ratio": null, "elastically_stable": null, "elastic_constants_GPa": null, "density_g_per_cm3": 4.87}, "ground_state": {"method": "r²SCAN", "program": "dft", "energy_above_hull_meV_per_atom": 66, "magnetic_order": "none"}, "notes_on_the_results": {"notes": ["A strain of about 1% moves atoms by up to 0.20 Å, too far for the stresses to be taken as linear in it, so there are no reliable elastic constants. The crystal is very soft along that motion, or unstable. Atoms of the site F1, counting that element's sites in the structure's order, move furthest, one of them roughly along a, under the strain ε₂ = +1%, ε₅ = −1.5% (x along a and y in the plane of a and b).", "A linear fit to the stresses all the same gives, in GPa, C₁₁ = 33.7, C₁₂ = 8.7, C₁₃ = 22.3, C₃₃ = 80.4, C₄₄ = −5.9, C₆₆ = −7.7 (atoms relaxed under strains of about 1%, x along a and y in the plane of a and b). By those the crystal would be mechanically unstable. These numbers may be far off, and don't count as results.", "The remaining notes are on the crystal's structure and ground state.", "The crystal lies 66 meV per atom above another structure of this formula, one from OQMD in space group P2_1/c."]}, "run_times": {"this_property": ["r²SCAN relaxation in a fixed cell for the elastic constants, 2 runs (10 atoms, 75 k-points, 6 steps): 11 to 17 s each on 16 vCPUs (AMD EPYC).", "r²SCAN relaxation in a fixed cell for the elastic constants, 2 runs (10 atoms, 75 k-points, 4 steps): 16 to 17 s each on 4 vCPUs (AMD EPYC).", "Together these used 9.7 vCPU-minutes."]}}